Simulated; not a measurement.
{"formula": "Pb4(BO3)2(SO4)", "space_group": "P2_1/c", "property": "relaxed structure and ground state", "method": {"name": "revPBE", "program": "dft", "in_general": "The crystal is relaxed with density functional theory in a plane-wave PAW code, using revPBE, a GGA functional, with spin. DFT starts from a learned potential's guess (PET-MAD or PET-OMat) where that lies near the starting structure, and from the starting structure too where the guess goes far. A few collinear magnetic orders are tried wherever a moment survives, and the relaxation keeps the starting symmetry unless such an order lowers it. All this is at 0 K, for perfectly ordered crystals, without zero-point energy, spin–orbit coupling, a Hubbard U or long-range dispersion forces.", "caveats": ["Spin–orbit coupling, which is left out, may narrow this gap. In our tests on 186 insulators with lead, pooled over methods from PBE and r²SCAN to hybrids and G₀W₀, it took 0.3 eV off the gap in the median, and up to 1.4."]}, "structure": {"cell": {"a": 7.274, "b": 16.357, "c": 9.978, "beta": 109.22}, "sites": [["Pb", "4e", 0.014, 0.195, 0.4263], ["Pb", "4e", 0.142, 0.0601, 0.778], ["Pb", "4e", 0.3472, 0.0621, 0.2092], ["Pb", "4e", 0.4626, 0.6683, 0.9237], ["B", "4e", 0.214, 0.244, 0.232], ["B", "4e", 0.2663, 0.5038, 0.9992], ["S", "4e", 0.293, 0.6282, 0.5112], ["O", "4e", 0.0804, 0.2022, 0.7565], ["O", "4e", 0.1036, 0.592, 0.5081], ["O", "4e", 0.186, 0.5157, 0.8523], ["O", "4e", 0.2257, 0.0666, 0.5641], ["O", "4e", 0.2614, 0.2443, 0.1089], ["O", "4e", 0.2861, 0.1812, 0.3329], ["O", "4e", 0.289, 0.7204, 0.531], ["O", "4e", 0.3318, 0.6101, 0.3757], ["O", "4e", 0.3916, 0.5639, 0.078], ["O", "4e", 0.455, 0.5942, 0.6373]], "relaxed_in": "revPBE", "starting_structure": "a measured one from the Crystallography Open Database", "before_relaxation": {"space_group": "P2_1/c", "cell": {"a": 6.936, "b": 15.878, "c": 9.605, "beta": 110.77}, "sites": [["Pb", "4e", 0.0065, 0.1779, 0.4249], ["Pb", "4e", 0.1447, 0.0603, 0.7964], ["Pb", "4e", 0.3497, 0.0714, 0.2047], ["Pb", "4e", 0.4379, 0.6756, 0.9053], ["B", "4e", 0.2041, 0.2479, 0.2257], ["B", "4e", 0.263, 0.5039, 0.9989], ["S", "4e", 0.2847, 0.6338, 0.512], ["O", "4e", 0.0576, 0.1973, 0.7388], ["O", "4e", 0.0853, 0.5986, 0.4966], ["O", "4e", 0.1791, 0.5066, 0.8438], ["O", "4e", 0.2309, 0.0648, 0.5754], ["O", "4e", 0.2607, 0.2471, 0.1042], ["O", "4e", 0.2796, 0.1848, 0.3329], ["O", "4e", 0.2956, 0.7232, 0.5596], ["O", "4e", 0.3177, 0.631, 0.369], ["O", "4e", 0.3844, 0.5701, 0.0724], ["O", "4e", 0.4489, 0.589, 0.6284]]}}, "values": {"volume_Å3_per_atom": 16.49, "density_g_per_cm3": 6.18, "formation_energy_eV_per_atom": -1.542, "band_gap_eV": 3.11, "least_direct_gap_eV": 3.11, "magnetic_order": "none"}, "measured": ["Measured at 294 K: a = 6.936 Å, b = 15.878 Å, c = 9.605 Å and β = 110.77° (Ruan et al., Journal of Solid State Chemistry, 2018; COD 1561146). The relaxed volume is 13.3% larger. In the measured cell, the relaxed fractional coordinates put the farthest atom 0.34 Å from its measured place."], "notes_on_the_results": {"notes": ["Relaxed Pb₄(BO₃)₂(SO₄): space group P2_1/c, 68 atoms in the primitive cell, 16.49 Å³ per atom, 6.18 g/cm³", "Neighbours: Pb1 has 5 O at 2.32 to 2.75 Å [1 more O at 3.17 Å]. Pb2 has 4 O (3 at 2.36 to 2.42 and 1 at 2.83 Å) [PbO₄, all to one side, with angles of 74 to 164°; 1 more O at 3.12 Å]. Pb3 has 5 O (3 at 2.34 to 2.48 and 2 at 2.83 to 2.84 Å) [1 more O at 3.14 Å]. Pb4 has 5 O at 2.46 to 2.78 Å [2 more O at 3.09 to 3.14 Å]. B1 and B2 have 3 O at 1.38 to 1.41 Å. S has 4 O (1 at 1.49, 1 at 1.50 and 2 at 1.52 Å). O1, O3, O5 and O9 have 1 B at 1.38 to 1.40 Å and 2 Pb at 2.32 to 2.57 Å. O2 has 1 S at 1.49 Å. O4 has 1 B at 1.40 Å and 3 Pb (1 at 2.41, 1 at 2.70 and 1 at 2.78 Å). O6 has 1 B at 1.41 Å and 3 Pb (1 at 2.42, 1 at 2.46 and 1 at 2.52 Å). O7 and O10 have 1 S at 1.52 Å and 2 Pb at 2.64 to 2.83 Å. O8 has 1 S at 1.50 Å and 1 Pb at 2.84 Å (S–O–Pb 138°). The shortest Pb–B distance is 2.89 Å and Pb–Pb 3.63 Å.", "Formation energy: −1.542 eV per atom, from fcc Pb (space group Fm-3m), α-rhombohedral B (space group R-3m), orthorhombic S₈ (space group Fddd) and O₂ molecules.", "Magnetism: no moments survive from a start with parallel spins.", "Band gap (revPBE): 3.11 eV, direct, at Γ. Spin–orbit coupling, which is left out, may narrow this gap. In our tests on 186 insulators with lead, pooled over methods from PBE and r²SCAN to hybrids and G₀W₀, it took 0.3 eV off the gap in the median, and up to 1.4."]}, "run_times": {"this_calculation": ["The learned potential PET-MAD, first guess at the structure, which DFT may not use (68 atoms): 17 s on 4 vCPUs (Intel Xeon).", "revPBE single point (68 atoms, 12 k-points, spin-polarised): 34 s on 16 vCPUs (Intel Xeon).", "revPBE relaxation, 2 runs (68 atoms): 46 s (40 k-points, 2 steps) and 72 s (12 k-points, 13 steps) on 16 vCPUs (AMD EPYC).", "revPBE single point with band energies, 2 runs (68 atoms, 12 k-points): 52 s (bands at 35 k-points) and 63 s (bands at 5 k-points) on 16 vCPUs (Intel Xeon).", "Together these used 72 vCPU-minutes."]}}